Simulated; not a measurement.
{"formula": "MnSiO3", "space_group": "Pbcn", "property": "surface energy and band edges", "of": {"face": "(0 1 0)", "termination": "MnO2, with Mn at 1.28 Å beneath it as cut"}, "method": {"name": "r²SCAN+U (U = 1.7 eV on Mn) on a slab, with HSE06 for the band edges that are marked so", "program": "dft", "known_error": "Magnets with a gap are untested, and on ten faces of other crystals ionisation energies were on average 0.8 eV too low in r²SCAN and 0.4 eV off in HSE06, and up to 1.7 and 1.1 too low. No slab in those tests had a U."}, "notes": ["The slab was started in the crystal's magnetic order, and no other was tried at the face.", "The moments are sizes, for each element's outermost atoms, however deep those lie. Each is within a sphere whose radius is about 0.4 of its atom's shortest bond, so a change in that bond at the face changes the value by that alone.", "The cut parts a slightly buckled plane of atoms, and a face that ends in the whole plane can have very different values.", "The cut breaks 15.7 Mn–O (2.12 to 2.15 Å) bonds per nm², for the two new faces together.", "With a U, the d or f electrons at a face may have several states, and no other was sought.", "The slab is bare and stoichiometric. A learned potential (PET-OMat) chose its cut and starting positions, from which r²SCAN+U relaxed it, with its middle held. A reconstruction may have been missed.", "The remaining notes are on the crystal's structure and ground state.", "In our tests on oxides of divalent Mn or Ni, the gap in r²SCAN with a U was mostly too narrow, by up to 1.8 eV.", "r²SCAN+U can choose the wrong magnetic order, or give one to a crystal that really has none."], "caution": "The crystal's structure or ground state is in some doubt; see the notes after the results.", "values": {"surface_energy_J_per_m2": 0.92, "ionisation_energy_eV": 6.01, "electron_affinity_eV": 2.84, "ionisation_energy_hse06_eV": 6.66, "electron_affinity_hse06_eV": 2.47, "gap_at_face_eV": 3.17, "tensile_surface_stress_averaged_over_directions_N_per_m": 0.7, "outer_atoms_move_out_from_slab_middle_A": {"Mn": -0.09, "O": 0.01}, "moment_within_spheres_of_topmost_atoms_μB": {"Mn": 3.88}, "their_moment_within_spheres_in_the_crystal_μB": {"Mn": 4.16}}, "structure": {"cell": {"a": 9.442, "b": 9.155, "c": 5.395}, "sites": [["Mn", "4c", 0, 0.1007, 0.25], ["Mn", "4c", 0, 0.7361, 0.25], ["Si", "8d", 0.2057, 0.4127, 0.0856], ["O", "8d", 0.123, 0.0914, 0.587], ["O", "8d", 0.1271, 0.258, 0.0656], ["O", "8d", 0.1504, 0.4969, 0.8308]], "relaxed_in": "r²SCAN+U (U = 1.7 eV on Mn)", "starting_structure": "a calculated one from the Alexandria database", "slab": {"atoms": 120, "thickness_A": 27.5, "surface_cell": {"a": 5.39, "b": 9.44, "gamma": 90.0}}}, "ground_state": {"method": "r²SCAN+U", "program": "dft", "energy_above_hull_meV_per_atom": 6, "magnetic_order": "antiferromagnetic"}, "notes_on_the_results": {"notes": ["The remaining notes are on the crystal's structure and ground state.", "The crystal lies 6 meV per atom above another structure of this formula, a measured one (COD 1544673) in space group P-1."]}, "run_times": {"this_property": ["The learned potential PET-OMat, first guess at the structure, which DFT may not use (40 atoms): 17 s on 4 vCPUs (AMD EPYC).", "The learned potential PET-OMat, screening and relaxations of candidate slabs, 4 runs: from 96 s (at most 96 atoms, 1 face) to 17 min (at most 200 atoms, 9 faces) on 16 vCPUs, summing to 30 min.", "r²SCAN+U relaxation in a fixed cell, 6 runs (spin-polarised, cell with vacuum): from 73 s (80 atoms, 6 k-points, 7 steps) to 5.2 min (120 atoms, 6 k-points, 5 steps) on 16 vCPUs, summing to 18 min.", "r²SCAN+U single point, 12 runs (spin-polarised): from 18 s (40 atoms, 36 k-points) to 1.8 min (120 atoms, 9 k-points, cell with vacuum) on 16 vCPUs, summing to 11 min.", "r²SCAN+U single point with band energies, 3 runs (120 atoms, spin-polarised, cell with vacuum): from 5.1 min (9 k-points, bands at 12 k-points) to 7.2 min (12 k-points, bands at 22 k-points) on 16 vCPUs (Intel Xeon), summing to 18 min.", "r²SCAN+U single point with band energies, 2 runs (40 atoms, bands at 1 k-point, spin-polarised): 31 s (12 k-points) and 31 s (16 k-points) on 4 vCPUs (AMD EPYC).", "HSE06 single point with band energies (40 atoms, 12 k-points, bands at 2 k-points, spin-polarised): 2.4 min on 16 vCPUs (Intel Xeon).", "HSE06 single point, 3 runs (80 atoms, spin-polarised, cell with vacuum): from 3.2 min (3 k-points) to 6.0 min (4 k-points) on 16 vCPUs, summing to 15 min.", "Together these used 25 vCPU-hours.", "These runs were for 3 cuts of its faces together."]}}